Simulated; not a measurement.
{"formula": "Mg3Fe2O7", "space_group": "Cmc2_1", "property": "electric field gradients and quadrupole couplings", "method": {"name": "r²SCAN+U (U = 2.5 eV on Fe)", "program": "dft", "known_error": "In our tests on 74 crystals, none a known magnet or with a U, 83 quadrupole couplings lay typically 10% from the measured ones, but small ones can be far off, and in four salts with nearly degenerate d orbitals Fe's Mössbauer splittings were mostly 1.6 to 3 times too large."}, "notes": ["The gradients are for atoms at rest. Vzz is the tensor's principal value of largest size. A coupling is the size of eQVzz/h, for the isotope's tabulated quadrupole moment Q (Stone, IAEA, INDC(NDS)-0833, 2021). A site's number counts its element's sites in the structure's order.", "The gradients are those of the magnetic state, whose order, uneven filling of the orbitals or slight distortion can give a site a gradient or an asymmetry that the structure's symmetry forbids. Where it makes a site's atoms differ, the largest is given. An NQR line leaves out the hyperfine field of that order, which would split it.", "The remaining notes are on the crystal's structure and ground state.", "In our tests on oxides, the gap in r²SCAN with a U missed measured ones by 0.5 eV on average, and was about as often too wide as too narrow.", "r²SCAN+U can choose the wrong magnetic order, or give one to a crystal that really has none."], "caution": "The crystal's structure or ground state is in some doubt; see the notes after the results.", "values": {"sites": {"Mg1": {"Vzz_1e21_V_per_m2": -1.61, "asymmetry": 0.39, "Vzz_axis": "at 72° to its shortest bond (to O)", "isotope": "25Mg", "quadrupole_coupling_size_MHz": 7.74, "highest_NQR_line_MHz": 2.26}, "Mg2": {"Vzz_1e21_V_per_m2": 0.75, "asymmetry": 0.39, "Vzz_axis": "at 49° to its shortest bond (to O)", "isotope": "25Mg", "quadrupole_coupling_size_MHz": 3.62, "highest_NQR_line_MHz": 1.05}, "Fe": {"Vzz_1e21_V_per_m2": 3.11, "asymmetry": 0.67}, "O1": {"Vzz_1e21_V_per_m2": 8.46, "asymmetry": 0.31, "isotope": "17O", "quadrupole_coupling_size_MHz": 5.23, "highest_NQR_line_MHz": 1.54}, "O2": {"Vzz_1e21_V_per_m2": 8.08, "asymmetry": 0.43, "isotope": "17O", "quadrupole_coupling_size_MHz": 5.0, "highest_NQR_line_MHz": 1.45}, "O3": {"Vzz_1e21_V_per_m2": 10.6, "asymmetry": 0.13, "isotope": "17O", "quadrupole_coupling_size_MHz": 6.54, "highest_NQR_line_MHz": 1.95}, "O4": {"Vzz_1e21_V_per_m2": 9.32, "asymmetry": 0.2, "isotope": "17O", "quadrupole_coupling_size_MHz": 5.77, "highest_NQR_line_MHz": 1.72}}}, "structure": {"cell": {"a": 17.212, "b": 5.037, "c": 5.397}, "sites": [["Mg", "4a", 0, 0.2392, 0], ["Mg", "8b", 0.1912, 0.2436, 0.1574], ["Fe", "8b", 0.1047, 0.248, 0.579], ["O", "4a", 0, 0.378, 0.6278], ["O", "8b", 0.0783, 0.0613, 0.2384], ["O", "8b", 0.1324, 0.4535, 0.8868], ["O", "8b", 0.2056, 0.129, 0.528]], "relaxed_in": "r²SCAN+U (U = 2.5 eV on Fe)", "starting_structure": "a calculated one from the Alexandria database"}, "ground_state": {"method": "r²SCAN+U", "program": "dft", "energy_above_hull_meV_per_atom": 103, "magnetic_order": "antiferromagnetic"}, "notes_on_the_results": {"notes": ["The remaining notes are on the crystal's structure and ground state.", "The electrons with a U may settle in several states, and this is the lowest that a search found in this cell."]}, "run_times": {"this_property": ["r²SCAN+U single point with electric field gradients (48 atoms, 96 k-points, spin-polarised): 2.6 min on 16 vCPUs (AMD EPYC)."]}}